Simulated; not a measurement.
{"formula": "HfZrCS", "space_group": "P6_3mc", "property": "relaxed structure and formation energy", "method": {"name": "r²SCAN", "program": "dft", "known_error": "On compounds other than oxides and halides in our tests, it missed measured formation enthalpies by 0.06 eV per atom and volumes by 1.6% on average. Its competing phases and elements may have used one too. Put on one zero, their energies agreed within 0.13 meV per atom in nine of ten, but about one magnetic run in fifty ended in another state."}, "notes": ["A learned potential took the relaxation's first steps, and DFT finished it. No distortion of lower symmetry was looked for, except any that an order of spins or orbitals brings, so the crystal may be unstable against one.", "The values with spin–orbit coupling rest on a further run, with no atom moved. All the others leave it out.", "The hull is built from a list of measured and predicted phases of these elements, in the same method. Most of those were relaxed by a learned potential and then loosely by DFT, which in a few left the potential's cell as it was.", "In our tests the cohesive energies of 22 transition metals missed by 0.4 eV per atom on average, and a compound carries its elements' errors in proportion.", "The states at the Fermi level are averaged over about 0.1 eV.", "Our list of phases has no other structure of this formula, so none was compared."], "values": {"formation_energy_eV_per_atom": -1.524, "energy_above_hull_meV_per_atom": 0, "cohesive_energy_eV_per_atom": 7.18, "band_gap_eV": 0.0, "states_at_fermi_level_per_eV_per_atom": 0.16, "unenhanced_sommerfeld_coefficient_mJ_per_K2_per_mol_of_atoms": 0.37, "density_g_per_cm3": 8.58, "volume_Å3_per_atom": 15.18, "magnetic_order": "none", "formation_energy_with_spin_orbit_eV_per_atom": -1.522, "band_gap_with_spin_orbit_eV": 0.0, "states_at_fermi_level_with_spin_orbit_per_eV_per_atom": 0.16, "dimensions_of_bonding": 3, "is_polar": true, "nearest_neighbours_Å": {"Hf–C": 2.28, "Zr–C": 2.33, "Hf–S": 2.66}, "neighbours": {"Hf": "3 C at 2.28 Å, 3 S at 2.66 Å, 4 Zr (3 at 3.12 and 1 at 3.64 Å) and 6 Hf at 3.40 Å [HfC₃S₃ octahedron, angles 80 to 96°]", "Zr": "3 C at 2.33 Å, 3 S at 2.70 Å, 4 Hf (3 at 3.12 and 1 at 3.64 Å) and 6 Zr at 3.40 Å [ZrC₃S₃ octahedron, angles 78 to 94°]", "C": "3 Hf at 2.28 Å and 3 Zr at 2.33 Å", "S": "3 Hf at 2.66 Å and 3 Zr at 2.70 Å"}, "lowest_mixture_of_other_formulas": [{"formula": "Hf3ZrC2S2", "space_group": "P3m1", "share_of_atoms": 0.5, "formation_energy_eV_per_atom": -1.506, "structure_is_from": "OQMD"}, {"formula": "HfZr3C2S2", "space_group": "P3m1", "share_of_atoms": 0.5, "formation_energy_eV_per_atom": -1.537, "structure_is_from": "OQMD"}], "energy_above_that_mixture_meV_per_atom": -2}, "structure": {"cell": {"a": 3.402, "c": 12.118}, "sites": [["Hf", "2b", "1/3", "2/3", 0], ["Zr", "2b", "1/3", "2/3", 0.3], ["C", "2a", 0, 0, 0.404], ["S", "2b", "1/3", "2/3", 0.6477]], "relaxed_in": "r²SCAN", "before_relaxation": {"source": "a calculated one from the Open Quantum Materials Database", "space_group": "P6_3mc", "cell": {"a": 3.403, "c": 12.164}, "sites": [["Hf", "2b", "1/3", "2/3", 0], ["Zr", "2b", "1/3", "2/3", 0.2993], ["C", "2a", 0, 0, 0.404], ["S", "2b", "1/3", "2/3", 0.6472]]}}, "notes_on_the_results": {"notes": ["Through its 3 C and 3 S, Hf shares a face with 1 Zr, edges with 6 Hf and 3 Zr, and corners with 9 Zr. Through its 3 C and 3 S, Zr shares a face with 1 Hf, edges with 3 Hf and 6 Zr, and corners with 9 Hf.", "The formation energy is relative to hcp Hf, ω-Zr (lower in r²SCAN than its usual form), graphite and orthorhombic S₈.", "The relaxed crystal is itself among the listed phases, one from OQMD.", "No lower state came from starting with parallel spins.", "Its electrons could fill whole bands, but these overlap the next by at least 1.00 eV."]}, "run_times": {"relaxation_and_ground_state": ["The learned potential PET-MAD, first guess at the structure, which DFT may not use (8 atoms): 11 s on 4 vCPUs (Intel Xeon).", "r²SCAN single point, 5 runs (8 atoms): from 13 s (300 k-points, light settings) to 31 s (900 k-points) on 4 vCPUs (AMD EPYC), summing to 96 s.", "r²SCAN relaxation (8 atoms, 363 k-points, 6 steps): 24 s on 4 vCPUs (AMD EPYC).", "r²SCAN relaxation (8 atoms, 900 k-points, 4 steps): 13 s on 16 vCPUs (AMD EPYC).", "r²SCAN single point with band energies (8 atoms, 576 k-points, bands at 180 k-points): 53 s on 4 vCPUs (AMD EPYC).", "r²SCAN single point with density of states (8 atoms, 243 k-points, 1,944-point k-mesh for the density of states): 26 s on 4 vCPUs (AMD EPYC).", "r²SCAN+SOC single point with density of states (8 atoms, 243 k-points, 1,944-point k-mesh for the density of states): 28 s on 16 vCPUs (AMD EPYC).", "Together these used 25 vCPU-minutes."]}}